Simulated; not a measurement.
{"defect": "a vacancy of Si", "place": "7.3 Å into the Si₀.₇₅Ge₀.₂₅ from interface 4, the lower (001) face of Si₀.₇₅Ge₀.₂₅ under SiO₂", "stack": "HfO₂/SiO₂ on Si₀.₇₅Ge₀.₂₅(001)", "series": ["the Si vacancy in a stack of HfO₂/SiO₂ on Si₀.₇₅Ge₀.₂₅(001), by its depth at interface 4, the lower (001) face of Si₀.₇₅Ge₀.₂₅ under SiO₂"], "model": "The clean cell has 289 atoms and is 10.9 × 10.9 Å in the plane. It repeats 16 Å of Si₀.₇₅Ge₀.₂₅, 6 Å of amorphous SiO₂, 10 Å of amorphous HfO₂ and 6 Å of amorphous SiO₂, with no vacuum. The cell is a periodic stack of 16 Å of Si₀.₇₅Ge₀.₂₅(001), at Si's r²SCAN lattice in the plane, and 10 Å of amorphous HfO₂, of about 9.5 g/cm³, with 6 Å of amorphous SiO₂ between them on each side. The alloy is ordered, and its outermost plane on each face is all Si. The channel's two faces have 24 Si–O and 4 Si–H bonds, and 2 Si–Si between their own atoms. The film has just enough oxygen to close every shell. The learned potentials NEP89 and PET-MAD melted the film and cooled it over about 160 ps, with restraints that kept the faces' chosen bonds, the layers and a small dipole, and kept it from crystallising. It was chosen from several such quenches for a clean gap and a weak field in the channel, in r²SCAN, as HfO₂/SiO₂ on Si(001), whose elements were then changed. r²SCAN made and undid 12 defects in it, to let it settle, and relaxed its atoms and its period. A real interface has many local structures, and this is only one model.", "method": "Plane-wave PAW DFT in our DFT code, with waves that fade out about a cutoff of 510 eV and end at 561, the one k-point (¼, ¼, ¼) and 0.01 eV of Gaussian smearing. The meta-GGA r²SCAN and the screened hybrid HSE06 each relaxed all the atoms, at a fixed lattice. The learned potential PET-MAD, which knows no charge, relaxed 66 starts near this site and proposed 24 forms. Rough neutral single points, and then the relaxed states' orbitals, suggested which charges could be stable with the Fermi level between about -0.2 and 1.2 eV on HSE06's scale below. No charge past ±4 was tried, nor past ±2 in a cell that differs from the clean one only by an O atom or an added H. r²SCAN relaxed the likeliest forms, and some that were built by rule, with the charge +4, +3, +2, +1, 0, −1, −2, −3 or −4. In each charge that it held, it also relaxed any new form among the lowest two that another learned potential found from those forms and 32 or more distortions. That search had two rounds, whose starts and forms are counted together, repeats included. The second had more and other distortions, and handed up to twice as many forms to r²SCAN. Forms in which two of the alloy's own unlike atoms had changed places were dropped, and the lowest were relaxed again with those changed back. HSE06 relaxed the lowest of them and further starts, with the charge +2, +1, 0, −1, −2 or −3. Each charge's lowest state was then solved again, in every functional, with a free spin and a search for lower electronic states. A charge counts only if it stays at the defect. Its periodic images are removed by this study's own solution of Komsa and Pasquarello's model, with a Gaussian charge and a fitted dipole between layers of calculated permittivity, lined up at the far atoms. As a check, HSE06 relaxed each state again in a cell of twice the area, without that search. A layer's band edges are calculated apart, in the same functional on a k-mesh, and lined up by the potential at its inner atoms. They are the bulk material's, and lack a thin layer's confinement, though a monolayer's are those of the lone sheet. A crystal's have r²SCAN's shift from spin–orbit coupling, which nothing else has, and a glass's lie in the tails of its bands. No energy has vibrations or temperature.", "known_errors": "Against 10 measured levels of dangling bonds at Si and SiC under SiO₂, HSE06 was 0.58 eV off on average (28% of the gap). That failed our check, as it did no better between like cases than predicting no change. On Si its +1/0 levels were on average 0.31 eV too low (28%), and its 0/−1 levels 0.13 eV too high (12%). On SiC those of a C adatom over a second-layer C, which may not be the measured centre, were 2.01 eV too high (62%). Against 46 measured levels of main-group defects in bulk crystals, placed in the middle of such stacks' channels, HSE06 gave a value for 43, and was 0.13 eV off on average (7% of the gap). That missed our marks, but beat predicting no change between like cases. Against 24 measured levels of transition metals placed likewise, HSE06 was 0.18 eV off on average (13% of the gap). That passed our check. Against 9 measured levels in insulators, which are less surely assigned, HSE06 gave a value for 7, and was 0.54 eV off on average (8% of the insulator's calculated gap), mostly too low. That missed our marks, but beat predicting no change between like cases. Against 36 measured valence offsets at insulators, HSE06 was 0.73 eV off on average (36% of their size), mostly too low. That missed our marks, but beat predicting no change between like cases. HSE06's isotropic hyperfine couplings were a median of 22% from 9 measured ones. That missed our marks, but beat predicting no change between like cases. This stack's HSE06 barrier for holes from amorphous HfO₂ into amorphous SiO₂, as a mean over its interfaces, is 0.54 eV (53%) under the median of 2 laboratories' measurements. A 4×4 k-mesh moved r²SCAN's formation energies of seven defects by up to 0.03 eV (about 1%) in a stack on Si that is 12 Å wide, and a Si vacancy's by 0.18 eV (about 5%) in one of 11 Å. The search for forms had one round unless the method says two, and it can miss a lower one, above all in a glass. After one round, a harder search put some charge over 0.1 eV lower in r²SCAN in 18 of 70 random defects, by 0.55 eV on average (19% of those formation energies) and up to 1.3. After two, a third round did so in 8 of 50 others, by 0.47 eV on average (23% of those formation energies) and up to 1.0. A state with fewer than two unpaired electrons had our DFT code's light search for lower electronic states, and its standard one lowered none of 180 such states. In 139 defects, VASP's r²SCAN levels on the same structures differed by 0.02 eV on average (0.8% of the first layer's HSE06 gap).", "notes": ["In r²SCAN charge 0 lies 0.39 eV lower, by its relaxation alone, once the defect has moved to a site nearby, which isn't counted here.", "In HSE06's charge −1 a neighbouring Si has moved into the vacant site and left its own, which makes another defect. So a level between such a charge and another joins two different defects.", "In charge −1 the atoms ended in different forms in HSE06 and r²SCAN, so part of their difference is one of structure.", "A cell of twice the area moves HSE06's energy of charge −1 by +0.20 eV and −2 by +0.21 eV, so the values aren't converged to better than that.", "At a level outside the gap of Si₀.₇₅Ge₀.₂₅, one of the two charges would in time give its carrier to those bands. It stays at the defect here, since this thin cell's gap is wider or its own atoms hold it."], "conventions": "Edges, levels and orbitals count from each functional's own valence edge of Si₀.₇₅Ge₀.₂₅, where that layer comes nearest to the defect. A formation energy has the Fermi level there, and exchanges atoms with Si. A solid element has its r²SCAN structure, a dense k-mesh, and no spin unless it's Cr, Mn, Fe, Co or Ni. Atoms keep their numbers in the clean stack. The near atoms' places count from the defect's centre, with z across the layers. Each is at its periodic image nearest that, so a bond may cross the cell's edge. An IAO charge is an atom's charge in our DFT code's intrinsic atomic orbitals. A distortion includes any shift of whole layers against each other, which so small a cell can exaggerate.", "the_site_in_the_clean_stack_in_HSE06": {"atoms": [{"atom": "Si42", "bonds_angstrom": ["Si 2.345", "Si 2.353", "Si 2.366", "Ge 2.388"], "bond_angles_degrees": [107.7, 108.2, 108.5, 109.3, 111.2, 111.8], "iao_charge": 0.02}], "distances_between_its_neighbours_angstrom": [3.82, 3.83, 3.83, 3.88, 3.88, 3.91]}, "band_edges_eV": {"HSE06": {"Si₀.₇₅Ge₀.₂₅": {"valence": 0.0, "conduction": 0.91}, "amorphous HfO₂": {"valence": -3.48, "conduction": 2.08}, "amorphous SiO₂": {"valence": -4.04, "conduction": 3.43}}, "HISS": {"Si₀.₇₅Ge₀.₂₅": {"valence": 0.0, "conduction": 1.17}, "amorphous HfO₂": {"valence": -3.91, "conduction": 2.45}, "amorphous SiO₂": {"valence": -4.58, "conduction": 3.96}}, "TASK": {"Si₀.₇₅Ge₀.₂₅": {"valence": 0.0, "conduction": 0.84}, "amorphous HfO₂": {"valence": -3.22, "conduction": 2.1}, "amorphous SiO₂": {"valence": -3.83, "conduction": 4.66}}, "r²SCAN": {"Si₀.₇₅Ge₀.₂₅": {"valence": 0.0, "conduction": 0.57}, "amorphous HfO₂": {"valence": -2.97, "conduction": 1.48}, "amorphous SiO₂": {"valence": -3.44, "conduction": 2.92}}, "G₀W₀ from HSE06, in the bulk crystal, on HSE06's scale, with no like correction to the defect's levels": {"known_error": "G₀W₀'s edges aren't shown to be better than the hybrids'. It has no vertex terms or vibrations, its gap of Si is 1.41 eV, or 26% over the 1.12 measured at room temperature, and a start from r²SCAN made seven crystals' gaps 6 to 15% narrower.", "Si₀.₇₅Ge₀.₂₅": {"valence": -0.55, "conduction": 0.63}}}, "lowest held charges as the Fermi level rises through the gap of Si₀.₇₅Ge₀.₂₅": {"HSE06": ["0", "−1", "−2"], "HISS": ["+1", "0", "−1", "−2"], "TASK": ["0", "−1", "−2"], "r²SCAN": ["0", "−1", "−2"]}, "charge_transition_levels": [{"charges": "+2/+1", "eV": {"HSE06": -0.32, "HISS": -0.26, "TASK": -0.54}, "against Si₀.₇₅Ge₀.₂₅": {"under the valence edge": ["HSE06", "HISS", "TASK"]}, "in_HSE06": {"both_charges_can_be_the_lowest": true, "mass_weighted_distortion_angstrom_root_u": 2.4, "from the edges of Si₀.₇₅Ge₀.₂₅, eV": {"over_valence": -0.32, "under_conduction": 1.24}, "from the edges of amorphous HfO₂, eV": {"over_valence": 3.15, "under_conduction": 2.4}, "from the edges of amorphous SiO₂, eV": {"over_valence": 3.72, "under_conduction": 3.75}, "at the fixed atoms of charge +2": {"vertical_level_eV": -0.17, "relaxation_energy_eV": 0.15}, "eV in a cell of twice the area": -0.25}}, {"charges": "+1/0", "eV": {"HSE06": -0.06, "HISS": 0.2, "TASK": -0.15, "r²SCAN": -0.17}, "against Si₀.₇₅Ge₀.₂₅": {"under the valence edge": ["HSE06", "TASK", "r²SCAN"], "in the gap": ["HISS"]}, "in_HSE06": {"both_charges_can_be_the_lowest": true, "mass_weighted_distortion_angstrom_root_u": 8.3, "from the edges of Si₀.₇₅Ge₀.₂₅, eV": {"over_valence": -0.06, "under_conduction": 0.97}, "from the edges of amorphous HfO₂, eV": {"over_valence": 3.42, "under_conduction": 2.14}, "from the edges of amorphous SiO₂, eV": {"over_valence": 3.99, "under_conduction": 3.49}, "at the fixed atoms of charge +1": {"vertical_level_eV": 0.13, "relaxation_energy_eV": 0.19}, "eV in a cell of twice the area": -0.2}}, {"charges": "0/−1", "eV": {"HSE06": 0.36, "HISS": 0.48, "TASK": 0.06, "r²SCAN": 0.15}, "against Si₀.₇₅Ge₀.₂₅": {"in the gap": ["HSE06", "HISS", "TASK", "r²SCAN"]}, "in_HSE06": {"both_charges_can_be_the_lowest": true, "mass_weighted_distortion_angstrom_root_u": 12.2, "note": "The two charges differ in their bonds, so the distortion and any relaxation energy include that rebonding, which may have a barrier.", "from the edges of Si₀.₇₅Ge₀.₂₅, eV": {"over_valence": 0.36, "under_conduction": 0.56}, "from the edges of amorphous HfO₂, eV": {"over_valence": 3.83, "under_conduction": 1.72}, "from the edges of amorphous SiO₂, eV": {"over_valence": 4.4, "under_conduction": 3.07}, "at the fixed atoms of charge 0": {"vertical_level_eV": 0.55, "relaxation_energy_eV": 0.2}, "eV in a cell of twice the area": 0.56}}, {"charges": "−1/−2", "eV": {"HSE06": 0.55, "HISS": 0.93, "TASK": 0.47, "r²SCAN": 0.36}, "against Si₀.₇₅Ge₀.₂₅": {"in the gap": ["HSE06", "HISS", "TASK", "r²SCAN"]}, "in_HSE06": {"both_charges_can_be_the_lowest": true, "note": "The two charges differ in their bonds, so the distortion and any relaxation energy include that rebonding, which may have a barrier.", "from the edges of Si₀.₇₅Ge₀.₂₅, eV": {"over_valence": 0.55, "under_conduction": 0.37}, "from the edges of amorphous HfO₂, eV": {"over_valence": 4.02, "under_conduction": 1.53}, "from the edges of amorphous SiO₂, eV": {"over_valence": 4.59, "under_conduction": 2.88}, "at the fixed atoms of charge −2": {"vertical_level_eV": 0.33, "relaxation_energy_eV": 0.22}, "eV in a cell of twice the area": 0.56}}], "U = E(q+1) + E(q−1) − 2E(q), in eV, by q": {"+1": {"HSE06": 0.27, "HISS": 0.46, "TASK": 0.39}, "0": {"HSE06": 0.41, "HISS": 0.28, "TASK": 0.21, "r²SCAN": 0.32}, "−1": {"HSE06": 0.19, "HISS": 0.45, "TASK": 0.41, "r²SCAN": 0.21}}, "charge_states": [{"charge": "+2", "formation_energy_eV": {"HSE06": 4.19, "HISS": 4.5}, "in_HSE06": {"net_spin_moment_mu_B": 0, "atoms": [{"atom": "Si33", "bonds_angstrom": {"Si25": 2.359, "Si41": 2.388, "Ge26": 2.476}, "bond_angles_degrees": [102.7, 103.8, 110.4], "iao_charge": 0.02, "iao_charge_in_the_clean_stack": 0.02}, {"atom": "Si50", "bonds_angstrom": {"Si61": 2.322, "Si58": 2.326, "Ge45": 2.34}, "bond_angles_degrees": [114.5, 114.7, 118.9], "iao_charge": 0.2, "iao_charge_in_the_clean_stack": 0.03}, {"atom": "Si36", "bonds_angstrom": {"Si29": 2.326, "Si28": 2.338, "Si47": 2.35}, "bond_angles_degrees": [112.7, 113.7, 116.5], "iao_charge": 0.08, "iao_charge_in_the_clean_stack": 0.01}, {"atom": "Ge51", "bonds_angstrom": {"Si57": 2.436, "Ge43": 2.457, "Ge60": 2.537}, "bond_angles_degrees": [99.4, 99.6, 103.0], "iao_charge": -0.07, "iao_charge_in_the_clean_stack": -0.05}], "distances_across_the_defect_angstrom": {"Si33–Ge51": 3.1, "Si36–Ge51": 3.76, "Si50–Ge51": 3.82, "Si33–Si36": 3.87, "Si33–Si50": 4.02, "Si50–Si36": 4.4}, "largest_move_of_a_host_atom_angstrom": {"within 5 Å": 0.45, "beyond": 0.15}, "localised_orbitals": [{"eV": -0.12, "spin": "both", "filling": 0.0, "share_on_the_near_atoms": 0.59, "largest_shares": {"Si50": 0.28, "Ge51": 0.08}}, {"eV": 0.05, "spin": "both", "filling": 0.0, "share_on_the_near_atoms": 0.63, "largest_shares": {"Si36": 0.21, "Si50": 0.1, "Ge51": 0.08, "Si33": 0.04}}, {"eV": 0.36, "spin": "both", "filling": 0.0, "share_on_the_near_atoms": 0.61, "largest_shares": {"Si33": 0.21, "Si36": 0.1, "Ge51": 0.07, "Ge60": 0.06}}], "included_correction_for_periodic_images_eV": -0.34, "near_atoms_angstrom": {"Ge51": [-1.28, -1.07, 1.06], "Si33": [-1.39, 1.09, -1.16], "Si36": [1.4, -1.55, -1.52], "Si50": [1.48, 1.52, 1.62], "Ge26": [-0.05, 2.52, -2.67], "Ge60": [-0.01, -2.59, 2.64], "Ge45": [2.65, 2.66, -0.05], "Si25": [-2.71, -0.16, -2.66], "Si41": [-2.76, 2.65, 0.03], "Si29": [2.63, -0.03, -2.78], "Si57": [-2.77, 0.0, 2.66], "Si47": [2.7, -2.76, 0.02], "Ge43": [-2.73, -2.73, -0.02], "Si61": [2.74, -0.05, 2.78], "Si58": [-0.06, 2.82, 2.79], "Si28": [-0.09, -2.8, -2.82], "Si37": [4.01, 1.28, -1.41]}}, "change of HSE06's formation energy in a cell of twice the area, eV": 0.06}, {"charge": "+1", "formation_energy_eV": {"HSE06": 3.87, "HISS": 4.23, "r²SCAN": 3.78}, "in_HSE06": {"net_spin_moment_mu_B": 1, "atoms": [{"atom": "Si33", "bonds_angstrom": {"Si25": 2.36, "Si41": 2.4, "Ge26": 2.5}, "bond_angles_degrees": [101.5, 101.7, 109.7], "iao_charge": 0.04, "iao_charge_in_the_clean_stack": 0.02}, {"atom": "Si50", "bonds_angstrom": {"Si61": 2.338, "Si58": 2.34, "Ge45": 2.357}, "bond_angles_degrees": [108.8, 109.1, 113.0], "iao_charge": -0.02, "iao_charge_in_the_clean_stack": 0.03}, {"atom": "Si36", "bonds_angstrom": {"Si29": 2.333, "Si28": 2.34, "Si47": 2.352}, "bond_angles_degrees": [112.7, 112.9, 116.6], "iao_charge": 0.09, "iao_charge_in_the_clean_stack": 0.01}, {"atom": "Ge51", "bonds_angstrom": {"Ge43": 2.456, "Si57": 2.458, "Ge60": 2.569}, "bond_angles_degrees": [97.2, 98.2, 101.9], "iao_charge": -0.06, "iao_charge_in_the_clean_stack": -0.05}], "distances_across_the_defect_angstrom": {"Si33–Ge51": 2.95, "Si50–Ge51": 3.57, "Si36–Ge51": 3.68, "Si33–Si50": 3.76, "Si33–Si36": 3.82, "Si50–Si36": 4.16}, "largest_move_of_a_host_atom_angstrom": {"within 5 Å": 0.52, "beyond": 0.18}, "hirshfeld_spins": {"Si50": 0.46}, "hyperfine_couplings_MHz": [{"atom": "Si50", "isotope": "Si-29", "isotropic": -309.2, "principal_values": [-424.6, -251.9, -251.2]}, {"atom": "Ge51", "isotope": "Ge-73", "isotropic": -47.4, "principal_values": [-50.7, -46.8, -44.8]}, {"atom": "Ge43", "isotope": "Ge-73", "isotropic": -26.9, "principal_values": [-31.0, -25.0, -24.7]}, {"atom": "Ge53", "isotope": "Ge-73", "isotropic": -24.9, "principal_values": [-28.9, -23.2, -22.5]}], "localised_orbitals": [{"eV": -0.58, "spin": "up", "filling": 1.0, "share_on_the_near_atoms": 0.46, "largest_shares": {"Si50": 0.19, "Ge43": 0.04, "Ge51": 0.04, "Ge53": 0.03}}, {"eV": 0.18, "spin": "down", "filling": 0.0, "share_on_the_near_atoms": 0.6, "largest_shares": {"Si36": 0.24, "Ge51": 0.1, "Si57": 0.05, "Ge23": 0.04}}, {"eV": 0.2, "spin": "up", "filling": 0.0, "share_on_the_near_atoms": 0.61, "largest_shares": {"Si36": 0.27, "Ge51": 0.09, "Si57": 0.05}}, {"eV": 0.54, "spin": "down", "filling": 0.0, "share_on_the_near_atoms": 0.61, "largest_shares": {"Si50": 0.15, "Si33": 0.1, "Si36": 0.08, "Ge51": 0.07}}], "included_correction_for_periodic_images_eV": -0.09, "near_atoms_angstrom": {"Ge51": [-1.28, -1.04, 0.99], "Si33": [-1.4, 1.03, -1.11], "Si50": [1.33, 1.36, 1.47], "Si36": [1.38, -1.55, -1.5], "Ge26": [-0.06, 2.49, -2.64], "Ge60": [0.0, -2.57, 2.61], "Ge45": [2.63, 2.66, 0.0], "Si25": [-2.72, -0.17, -2.65], "Si29": [2.62, -0.03, -2.76], "Si41": [-2.75, 2.64, 0.04], "Si57": [-2.76, 0.01, 2.65], "Si47": [2.69, -2.75, 0.04], "Ge43": [-2.75, -2.73, -0.01], "Si61": [2.73, 0.02, 2.77], "Si58": [-0.01, 2.79, 2.75], "Si28": [-0.1, -2.81, -2.81], "Si37": [3.99, 1.3, -1.39]}}, "change of HSE06's formation energy in a cell of twice the area, eV": 0.14, "higher_forms_without_the_electronic_search": {"HSE06": [{"eV_higher": 0.07, "net_spin_moment_mu_B": 1}], "r²SCAN": [{"eV_higher": 0.07, "net_spin_moment_mu_B": 1}]}}, {"charge": "0", "formation_energy_eV": {"HSE06": 3.81, "HISS": 4.43, "r²SCAN": 3.61}, "in_HSE06": {"net_spin_moment_mu_B": 0, "atoms": [{"atom": "Si33", "bonds_angstrom": {"Si25": 2.343, "Ge26": 2.399, "Si41": 2.478}, "bond_angles_degrees": [102.6, 103.5, 107.9], "iao_charge": -0.01, "iao_charge_in_the_clean_stack": 0.02}, {"atom": "Si50", "bonds_angstrom": {"Si58": 2.364, "Si61": 2.371, "Ge45": 2.515}, "bond_angles_degrees": [99.1, 99.7, 110.7], "iao_charge": 0.04, "iao_charge_in_the_clean_stack": 0.03}, {"atom": "Si36", "bonds_angstrom": {"Si29": 2.352, "Si28": 2.36, "Si47": 2.479}, "bond_angles_degrees": [104.1, 105.0, 108.3], "iao_charge": -0.04, "iao_charge_in_the_clean_stack": 0.01}, {"atom": "Ge51", "bonds_angstrom": {"Si57": 2.412, "Ge60": 2.456, "Ge43": 2.619}, "bond_angles_degrees": [95.8, 96.5, 106.5], "iao_charge": -0.03, "iao_charge_in_the_clean_stack": -0.05}], "distances_across_the_defect_angstrom": {"Si50–Ge51": 2.85, "Si33–Si36": 3.24, "Si33–Ge51": 3.49, "Si36–Ge51": 3.58, "Si33–Si50": 3.62, "Si50–Si36": 3.71}, "largest_move_of_a_host_atom_angstrom": {"within 5 Å": 0.55, "beyond": 0.13}, "localised_orbitals": [{"eV": -0.42, "spin": "both", "filling": 1.0, "share_on_the_near_atoms": 0.53, "largest_shares": {"Si36": 0.1, "Si33": 0.07, "Ge51": 0.07, "Si50": 0.05}}, {"eV": 0.54, "spin": "both", "filling": 0.0, "share_on_the_near_atoms": 0.6, "largest_shares": {"Si50": 0.17, "Ge51": 0.15, "Ge43": 0.07, "Ge45": 0.05}}, {"eV": 0.86, "spin": "both", "filling": 0.0, "share_on_the_near_atoms": 0.65, "largest_shares": {"Si33": 0.2, "Si36": 0.19, "Si41": 0.06, "Si47": 0.05}}], "included_correction_for_periodic_images_eV": 0.0, "near_atoms_angstrom": {"Ge51": [-1.02, -0.98, 1.41], "Si50": [1.0, 1.04, 1.5], "Si33": [-1.17, 1.09, -1.4], "Si36": [1.11, -1.21, -1.46], "Ge45": [2.45, 2.48, 0.03], "Ge43": [-2.58, -2.58, 0.06], "Si41": [-2.63, 2.56, -0.03], "Si47": [2.57, -2.62, -0.03], "Si25": [-2.69, -0.11, -2.72], "Si29": [2.62, -0.01, -2.81], "Si61": [2.68, -0.04, 2.78], "Ge26": [-0.03, 2.65, -2.82], "Si58": [-0.05, 2.73, 2.76], "Ge60": [0.03, -2.71, 2.8], "Si57": [-2.77, -0.01, 2.75], "Si28": [-0.06, -2.73, -2.83], "Si37": [3.96, 1.3, -1.39]}}, "change of HSE06's formation energy in a cell of twice the area, eV": 0.0, "higher_forms_without_the_electronic_search": {"HSE06": [{"eV_higher": 0.07, "net_spin_moment_mu_B": 2}, {"eV_higher": 0.21, "net_spin_moment_mu_B": 0}], "r²SCAN": [{"eV_higher": 0.04, "net_spin_moment_mu_B": 2}, {"eV_higher": 0.17, "net_spin_moment_mu_B": 0}, {"eV_higher": 1.59, "net_spin_moment_mu_B": 0, "new_bonds_angstrom": {"Si22–Si33": 2.48}, "broken_bonds_angstrom": {"Si22–Si25": 3.44}}]}}, {"charge": "−1", "formation_energy_eV": {"HSE06": 4.16, "HISS": 4.91, "r²SCAN": 3.76}, "in_HSE06": {"net_spin_moment_mu_B": 1, "atoms": [{"atom": "Si33", "bonds_angstrom": {"Si36": 2.433, "Ge51": 2.515, "Si50": 2.574}, "bond_angles_degrees": [89.0, 96.5, 98.2], "iao_charge": 0.09, "iao_charge_in_the_clean_stack": 0.02}, {"atom": "Si50", "bonds_angstrom": {"Si58": 2.372, "Ge45": 2.373, "Si61": 2.432, "Si33": 2.574}, "bond_angles_degrees": [102.1, 103.7, 105.6, 106.7, 113.6, 123.6], "iao_charge": -0.02, "iao_charge_in_the_clean_stack": 0.03}, {"atom": "Si36", "bonds_angstrom": {"Si28": 2.356, "Si29": 2.358, "Si47": 2.415, "Si33": 2.433}, "bond_angles_degrees": [104.9, 105.8, 106.4, 106.7, 110.4, 122.3], "iao_charge": 0.0, "iao_charge_in_the_clean_stack": 0.01}, {"atom": "Ge51", "bonds_angstrom": {"Si57": 2.392, "Ge43": 2.412, "Ge60": 2.478, "Si33": 2.515}, "bond_angles_degrees": [102.5, 103.2, 106.0, 106.4, 113.5, 123.7], "iao_charge": -0.08, "iao_charge_in_the_clean_stack": -0.05}, {"atom": "Si41", "bonds_angstrom": {"Si49": 2.334, "Si54": 2.335, "Si38": 2.355}, "bond_angles_degrees": [109.5, 109.7, 112.0], "iao_charge": -0.05, "iao_charge_in_the_clean_stack": 0.0}, {"atom": "Si25", "bonds_angstrom": {"Si40": 2.329, "Si19": 2.39, "Si22": 2.406}, "bond_angles_degrees": [97.1, 97.4, 107.8], "iao_charge": -0.07, "iao_charge_in_the_clean_stack": 0.0}, {"atom": "Ge26", "bonds_angstrom": {"Si34": 2.38, "Si18": 2.43, "Ge17": 2.51}, "bond_angles_degrees": [96.7, 99.7, 107.3], "iao_charge": -0.18, "iao_charge_in_the_clean_stack": -0.07}], "distances_across_the_defect_angstrom": {"Si33–Si36": 2.43, "Si33–Ge51": 2.52, "Si33–Si50": 2.57, "Si50–Ge51": 3.57, "Si50–Si36": 3.74, "Si36–Ge51": 3.74}, "new_bonds_angstrom": {"Si33–Si36": 2.43, "Si33–Si50": 2.57, "Si33–Ge51": 2.52}, "broken_bonds_angstrom": {"Si25–Si33": 2.71, "Ge26–Si33": 2.88, "Si33–Si41": 3.49}, "largest_move_of_a_host_atom_angstrom": {"within 5 Å": 1.58, "beyond": 0.27}, "hirshfeld_spins": {"Si41": 0.43}, "hyperfine_couplings_MHz": [{"atom": "Si41", "isotope": "Si-29", "isotropic": -264.1, "principal_values": [-377.5, -207.7, -207.2]}, {"atom": "Ge26", "isotope": "Ge-73", "isotropic": -27.4, "principal_values": [-29.7, -26.6, -25.9]}, {"atom": "Si36", "isotope": "Si-29", "isotropic": -19.2, "principal_values": [-28.7, -14.5, -14.4]}, {"atom": "Ge62", "isotope": "Ge-73", "isotropic": -15.2, "principal_values": [-19.7, -13.1, -12.8]}], "localised_orbitals": [{"eV": 0.95, "spin": "down", "filling": 0.0, "share_on_the_near_atoms": 0.52, "largest_shares": {"Si41": 0.26, "Si25": 0.05, "Si33": 0.05, "Ge26": 0.05}}, {"eV": 1.23, "spin": "up", "filling": 0.0, "share_on_the_near_atoms": 0.57, "largest_shares": {"Si33": 0.16, "Si25": 0.08, "Si50": 0.07, "Ge26": 0.06}}, {"eV": 1.32, "spin": "down", "filling": 0.0, "share_on_the_near_atoms": 0.55, "largest_shares": {"Si33": 0.14, "Si41": 0.1, "Si25": 0.06, "Si50": 0.05}}], "included_correction_for_periodic_images_eV": -0.08, "near_atoms_angstrom": {"Si33": [-0.45, 0.27, -0.63], "Si50": [1.08, 1.33, 1.15], "Ge51": [-1.44, -1.2, 1.16], "Si36": [1.2, -1.3, -1.5], "Si25": [-2.45, -0.13, -2.41], "Ge26": [-0.06, 2.42, -2.51], "Si61": [2.55, 0.05, 2.6], "Si47": [2.58, -2.65, -0.05], "Ge60": [-0.09, -2.64, 2.66], "Ge45": [2.61, 2.69, -0.05], "Si58": [-0.07, 2.77, 2.65], "Si29": [2.67, -0.02, -2.83], "Si57": [-2.87, -0.02, 2.67], "Si41": [-2.82, 2.74, 0.05], "Ge43": [-2.83, -2.8, 0.0], "Si28": [-0.04, -2.79, -2.84], "Si37": [3.99, 1.33, -1.43], "Si34": [1.28, 4.05, -1.42], "Si40": [-4.11, -1.43, -1.41], "Si49": [-1.48, 4.12, 1.37], "Si18": [1.33, 1.33, -4.18], "Si54": [-4.19, 1.36, 1.34], "Si19": [-1.45, -1.44, -4.14], "Si22": [-3.89, 1.18, -3.81], "Ge17": [-1.33, 4.01, -3.98], "Si38": [-4.15, 4.07, -1.38]}}, "change of HSE06's formation energy in a cell of twice the area, eV": 0.2, "higher_forms_without_the_electronic_search": {"HSE06": [{"eV_higher": 0.06, "net_spin_moment_mu_B": 1, "new_bonds_angstrom": {"Si33–Ge51": 2.73}}], "r²SCAN": [{"eV_higher": 0.08, "net_spin_moment_mu_B": 1}, {"eV_higher": 1.56, "net_spin_moment_mu_B": 1, "new_bonds_angstrom": {"Si22–Si33": 2.49}, "broken_bonds_angstrom": {"Si22–Si25": 3.5}}]}}, {"charge": "−2", "formation_energy_eV": {"HSE06": 4.71, "HISS": 5.84, "r²SCAN": 4.12}, "in_HSE06": {"net_spin_moment_mu_B": 0, "atoms": [{"atom": "Si33", "bonds_angstrom": {"Si25": 2.588, "Ge51": 2.6, "Ge26": 2.693}, "bond_angles_degrees": [83.1, 97.2, 179.0], "iao_charge": 0.14, "iao_charge_in_the_clean_stack": 0.02}, {"atom": "Si50", "bonds_angstrom": {"Si58": 2.364, "Ge45": 2.383, "Si61": 2.43}, "bond_angles_degrees": [100.1, 103.4, 105.8], "iao_charge": -0.09, "iao_charge_in_the_clean_stack": 0.03}, {"atom": "Si36", "bonds_angstrom": {"Si29": 2.362, "Si28": 2.367, "Si47": 2.472}, "bond_angles_degrees": [101.9, 102.5, 107.9], "iao_charge": -0.07, "iao_charge_in_the_clean_stack": 0.01}, {"atom": "Ge51", "bonds_angstrom": {"Si57": 2.395, "Ge43": 2.431, "Ge60": 2.498, "Si33": 2.6}, "bond_angles_degrees": [99.4, 101.6, 104.9, 106.1, 109.0, 132.8], "iao_charge": -0.12, "iao_charge_in_the_clean_stack": -0.05}, {"atom": "Si41", "bonds_angstrom": {"Si54": 2.352, "Si49": 2.356, "Si38": 2.46}, "bond_angles_degrees": [100.7, 100.8, 108.0], "iao_charge": -0.09, "iao_charge_in_the_clean_stack": 0.0}], "distances_across_the_defect_angstrom": {"Si33–Ge51": 2.6, "Si33–Si36": 2.66, "Si33–Si50": 2.68, "Si50–Ge51": 3.46, "Si36–Ge51": 3.6, "Si50–Si36": 3.64}, "new_bonds_angstrom": {"Si33–Ge51": 2.6}, "broken_bonds_angstrom": {"Si33–Si41": 2.72}, "largest_move_of_a_host_atom_angstrom": {"within 5 Å": 1.16, "beyond": 0.24}, "localised_orbitals": [{"eV": 0.21, "spin": "both", "filling": 1.0, "share_on_the_near_atoms": 0.56, "largest_shares": {"Ge26": 0.12, "Ge51": 0.11, "Si50": 0.09, "Si25": 0.06}}, {"eV": 0.37, "spin": "both", "filling": 1.0, "share_on_the_near_atoms": 0.51, "largest_shares": {"Si41": 0.1, "Si36": 0.08, "Si50": 0.07, "Si25": 0.05}}, {"eV": 1.57, "spin": "both", "filling": 0.0, "share_on_the_near_atoms": 0.53, "largest_shares": {"Si33": 0.12, "Si41": 0.06, "Si36": 0.06, "Si50": 0.06}}], "included_correction_for_periodic_images_eV": -0.29, "near_atoms_angstrom": {"Si33": [-0.74, 0.61, -0.7], "Si50": [1.04, 1.33, 1.18], "Ge51": [-1.42, -1.11, 1.13], "Si36": [1.09, -1.19, -1.45], "Si25": [-2.47, -0.12, -2.48], "Ge26": [-0.05, 2.41, -2.58], "Si41": [-2.56, 2.49, 0.02], "Si61": [2.55, 0.07, 2.6], "Si47": [2.56, -2.62, -0.08], "Ge60": [-0.1, -2.61, 2.63], "Ge45": [2.6, 2.67, -0.02], "Si29": [2.65, -0.04, -2.8], "Si58": [-0.05, 2.79, 2.68], "Ge43": [-2.8, -2.77, 0.02], "Si28": [-0.04, -2.76, -2.81], "Si57": [-2.88, -0.03, 2.7], "Si37": [3.99, 1.32, -1.42], "Si49": [-1.48, 4.08, 1.37], "Si54": [-4.15, 1.37, 1.35], "Si38": [-4.02, 3.94, -1.32]}}, "change of HSE06's formation energy in a cell of twice the area, eV": 0.21, "higher_forms_without_the_electronic_search": {"r²SCAN": [{"eV_higher": 0.46, "net_spin_moment_mu_B": 0, "new_bonds_angstrom": {"Si33–Si50": 2.6, "Si50–Ge51": 2.71}, "broken_bonds_angstrom": {"Si50–Si61": 2.68}}, {"eV_higher": 1.57, "net_spin_moment_mu_B": 0, "new_bonds_angstrom": {"Si22–Si33": 2.49}, "broken_bonds_angstrom": {"Si22–Si25": 3.67}}]}}], "charges_tried_and_not_held": {"HSE06": {"−3": "the charge or a change of bonds went elsewhere in the stack"}, "r²SCAN": {"+4": "a hole lay in the stack's own filled states, wholly or in part", "+3": "a hole lay in the stack's own filled states, wholly or in part", "−3": "the charge or a change of bonds went elsewhere in the stack", "−4": "the charge or a change of bonds went elsewhere in the stack"}}, "agreement_of_the_functionals": {"formation_energies_of_one_sign": "5 of 5"}, "levels_in_a_second_code_eV": {"about": "Single points in VASP 6.6.1, at 600 eV in r²SCAN and 450 eV in HSE06, on the same structures, in the lowest of the spins tried and with no test of where the charge lies, with the same correction, and lined up with our DFT code's band edges by the middle of the clean cell's gap.", "r²SCAN": {"+1/0": -0.17, "0/−1": 0.16, "−1/−2": 0.38}}, "run_times": ["r²SCAN relaxation in our DFT code, 27 runs (288 to 289 atoms): 197 to 2,045 s each on 16 vCPUs (AMD EPYC, Intel Xeon, Intel Xeon 6975P-C, Intel Xeon Platinum 8375C, Intel Xeon Platinum 8488C).", "search of the defect's forms with the learned potential PET-MAD, 2 runs (288 atoms): 491 to 645 s each on 16 vCPUs (AMD EPYC, Intel Xeon).", "r²SCAN single point with a search for lower states in our DFT code (289 atoms): 242 s on 32 vCPUs (AMD EPYC).", "r²SCAN rough single points on the proposed forms in our DFT code, 6 runs (288 atoms): 228 to 440 s each on 16 vCPUs (AMD EPYC, AMD EPYC 9755, Intel Xeon, Intel Xeon 6975P-C).", "r²SCAN relaxation in our DFT code, 25 runs (288 atoms): 197 to 2,579 s each on 32 vCPUs (AMD EPYC, AMD EPYC 9755, Intel Xeon).", "relaxations with a learned potential, and not DFT, 10 runs (288 atoms): 6 to 10 s each on one shared H100.", "r²SCAN relaxation in our DFT code, 31 runs (288 atoms): 15 to 47 s each on one H100.", "r²SCAN single point with a search for lower states in our DFT code, 19 runs (288 atoms): 20 to 71 s each on one H100.", "HSE06 relaxation in our DFT code (289 atoms): 642 s on 32 vCPUs (AMD EPYC).", "HSE06 single point with a search for lower states in our DFT code (289 atoms): 87 s on one H200.", "HSE06 relaxation in our DFT code, 26 runs (288 to 578 atoms): 27 to 321 s each on one H100.", "HSE06 single point with a search for lower states in our DFT code, 16 runs (288 atoms): 72 to 265 s each on one H100.", "HISS single point with a search for lower states in our DFT code, 6 runs (288 to 289 atoms): 88 to 133 s each on one H100.", "TASK single point with a search for lower states in our DFT code, 5 runs (288 atoms): 22 to 40 s each on one H100.", "TASK single point with a search for lower states in our DFT code (289 atoms): 222 s on 32 vCPUs (AMD EPYC)."]}